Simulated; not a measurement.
{"material": "Ag(001) on PdSi(011) (MnP structure)", "family": "metal films on silicides and a germanide", "design": {"metal": "Ag(001)", "substrate": "PdSi(011)"}, "interface": "Ag(001) on PdSi(011) (MnP structure)", "metal_structure": "fcc", "model": "A clean film on a clean face, at 0 K. It is strained to a common cell with at least six of its atoms to a layer, and never to a smaller one or a multiple of that, even where the two lattices match, so it usually meets the face at many different sites. The work of adhesion is the work to part them, or twice the metal's surface energy if that is less. The contact angle follows from it by the Young–Dupré equation.", "method": "r²SCAN+rVV10 with PAW at 450 eV, in the DFT code. The learned potential PET-MAD searched for the face's reconstruction and the film's placing, and DFT relaxed the lowest that it found, with the ceramic's lower half held and the film's outer layers rigid. There is no dipole correction. Each material's crystal and surface energy, and an insulator's band edges, were calculated once beforehand, and aren't among this design's timed runs.", "check_against_measurements": {"summary": "No measurement of wetting was found for these crystals, so the values are unchecked. On insulating oxides and halides, the same method's changes were 0.73 J/m² off, against 0.84 for predicting none.", "properties": {}}, "work_of_adhesion_J_per_m2": 2.19, "work_to_part_J_per_m2": 2.19, "work_to_part_before_sides_relax_J_per_m2": 2.28, "work_to_part_by_PET_MAD_J_per_m2": 1.68, "given_back_as_sides_relax_J_per_m2": {"film": 0.05, "ceramic": 0.04}, "contact_angle_degrees": 47, "metal_surface_energy_J_per_m2": 1.29, "ceramic_surface_energy_mean_of_both_faces_J_per_m2": 1.44, "first_layer_above_highest_ceramic_atom_angstrom": 1.72, "first_layer_to_nearest_ceramic_atom": {"Ag–Si": {"least_angstrom": 2.45, "mean_angstrom": 2.62, "film_atoms": 14, "film_atoms_near_the_least": 12, "near_means_within_angstrom": 0.35}, "Ag–Pd": {"least_angstrom": 2.79, "mean_angstrom": 2.97, "film_atoms": 14, "film_atoms_near_the_least": 13, "near_means_within_angstrom": 0.35}}, "in_the_top_angstrom_of_a_cell_of_the_bare_face": "2 Si and 2 Pd", "area_angstrom2": 117.5, "film_principal_strains": [0.0312, -0.02], "angle_as_laid_between_film_shortest_in_plane_bond_and_face_shortest_repeat_degrees": 32.2, "k_mesh": [3, 2, 1], "crystals": ["PdSi is indexed in Pnma, with a = 5.577 Å, b = 3.423 Å, c = 6.132 Å, as DFT relaxed it. It started from the Crystallography Open Database's entry 1527349, which PET-MAD relaxed first."], "structure_relaxed_by_PET_MAD": {"cell_angstrom": [[5.577, 7.023, 0.0], [-11.154, 7.023, 0.0], [0.0, 0.0, 26.645]], "elements": ["Si", "Si", "Si", "Si", "Si", "Si", "Pd", "Pd", "Pd", "Pd", "Pd", "Pd", "Pd", "Pd", "Pd", "Pd", "Pd", "Pd", "Si", "Si", "Si", "Si", "Si", "Si", "Si", "Si", "Si", "Si", "Si", "Si", "Pd", "Pd", "Pd", "Pd", "Pd", "Pd", "Pd", "Pd", "Pd", "Pd", "Pd", "Pd", "Si", "Si", "Si", "Si", "Si", "Si", "Si", "Si", "Si", "Si", "Si", "Si", "Pd", "Pd", "Pd", "Pd", "Pd", "Pd", "Pd", "Pd", "Pd", "Pd", "Pd", "Pd", "Si", "Si", "Si", "Si", "Si", "Si", "Ag", "Ag", "Ag", "Ag", "Ag", "Ag", "Ag", "Ag", "Ag", "Ag", "Ag", "Ag", "Ag", "Ag", "Ag", "Ag", "Ag", "Ag", "Ag", "Ag", "Ag", "Ag", "Ag", "Ag", "Ag", "Ag", "Ag", "Ag", "Ag", "Ag", "Ag", "Ag", "Ag", "Ag", "Ag", "Ag", "Ag", "Ag", "Ag", "Ag", "Ag", "Ag", "Ag", "Ag", "Ag", "Ag", "Ag", "Ag", "Ag", "Ag", "Ag", "Ag", "Ag", "Ag", "Ag", "Ag"], "positions_angstrom": [[-6.519, 6.199, 5.5], [4.635, 6.199, 5.5], [-0.942, 6.199, 5.5], [-1.846, 9.711, 5.5], [-7.422, 9.711, 5.5], [-1.846, 2.688, 5.5], [-5.58, 8.316, 6.296], [-0.004, 1.294, 6.296], [-0.004, 8.316, 6.296], [-2.784, 11.828, 6.297], [2.793, 4.805, 6.297], [-2.784, 4.805, 6.297], [-5.639, 4.104, 6.508], [-5.639, 11.127, 6.508], [-0.062, 4.104, 6.508], [-2.726, 7.616, 6.507], [-8.302, 7.616, 6.507], [2.851, 7.616, 6.507], [-4.585, 13.223, 7.184], [0.992, 6.2, 7.184], [-4.585, 6.2, 7.184], [-3.779, 9.712, 7.184], [1.798, 2.689, 7.184], [-3.779, 2.689, 7.184], [-1.004, 7.652, 8.362], [-6.581, 7.652, 8.362], [4.572, 7.652, 8.362], [-1.784, 11.164, 8.362], [-7.361, 11.164, 8.362], [-1.784, 4.141, 8.362], [-5.557, 9.756, 9.105], [0.02, 2.733, 9.105], [0.02, 9.756, 9.105], [-8.385, 6.244, 9.105], [2.768, 6.244, 9.105], [-2.808, 6.244, 9.105], [-5.586, 5.615, 9.457], [-5.592, 12.645, 9.439], [-0.022, 5.617, 9.474], [-2.773, 9.131, 9.43], [-8.355, 9.135, 9.426], [-2.769, 2.119, 9.425], [-4.573, 7.715, 10.184], [-10.166, 7.724, 10.206], [1.002, 7.724, 10.16], [-3.787, 11.226, 10.22], [1.777, 4.197, 10.259], [-3.778, 4.194, 10.287], [-0.991, 9.249, 11.334], [-6.564, 9.264, 11.327], [-0.973, 2.257, 11.377], [-7.407, 5.727, 11.348], [3.754, 5.739, 11.346], [-1.852, 5.691, 11.397], [-5.534, 11.372, 12.082], [0.058, 4.319, 12.17], [-5.548, 4.322, 12.114], [-2.848, 7.835, 12.074], [-8.411, 7.852, 12.048], [2.732, 7.856, 12.018], [-0.027, 7.123, 12.231], [-5.612, 7.137, 12.274], [-0.032, 0.134, 12.318], [-2.773, 10.639, 12.34], [2.828, 3.643, 12.37], [-2.788, 3.621, 12.47], [-4.657, 9.268, 13.02], [1.01, 2.234, 13.179], [0.87, 9.199, 13.11], [-3.74, 12.805, 13.058], [1.882, 5.848, 13.14], [-3.804, 5.786, 13.172], [-6.207, 6.242, 14.896], [-7.717, 8.774, 14.75], [1.796, 4.189, 15.047], [-0.679, 2.837, 14.94], [-2.138, 5.295, 14.995], [-3.802, 7.796, 14.94], [-5.458, 10.419, 15.034], [-7.042, 12.862, 14.686], [0.237, 6.741, 15.013], [-1.335, 9.219, 14.676], [-2.93, 11.707, 15.099], [-10.157, 7.294, 15.002], [2.593, 8.323, 14.888], [-4.58, 3.846, 15.003], [-6.549, 4.242, 17.049], [-8.148, 6.793, 17.013], [-9.75, 9.262, 17.047], [-1.021, 0.773, 16.988], [-2.592, 3.267, 17.05], [-4.196, 5.817, 17.054], [-5.809, 8.308, 16.993], [-7.38, 10.806, 17.042], [-0.198, 4.781, 17.071], [-1.788, 7.318, 17.002], [-3.369, 9.747, 17.038], [-5.019, 12.349, 17.047], [2.222, 6.282, 17.028], [0.591, 8.799, 17.017], [-6.176, 6.288, 19.107], [-7.769, 8.796, 19.107], [1.791, 4.281, 19.107], [-0.599, 2.776, 19.107], [-2.192, 5.284, 19.107], [-3.786, 7.792, 19.107], [-5.379, 10.3, 19.107], [-6.972, 12.809, 19.107], [0.198, 6.789, 19.107], [-1.395, 9.297, 19.107], [-2.989, 11.805, 19.107], [-10.159, 7.291, 19.107], [2.588, 8.294, 19.107], [-4.582, 3.779, 19.107], [-6.574, 4.281, 21.145], [-8.167, 6.789, 21.145], [-9.761, 9.297, 21.145], [-0.997, 0.77, 21.145], [-2.59, 3.278, 21.145], [-4.184, 5.786, 21.145], [-5.777, 8.294, 21.145], [-7.371, 10.802, 21.145], [-0.2, 4.783, 21.145], [-1.794, 7.291, 21.145], [-3.387, 9.799, 21.145], [-4.98, 12.307, 21.145], [2.19, 6.288, 21.145], [0.596, 8.796, 21.145]]}, "structure_relaxed_by_DFT": {"cell_angstrom": [[5.577, 7.023, 0.0], [-11.154, 7.023, 0.0], [0.0, 0.0, 26.645]], "elements": ["Si", "Si", "Si", "Si", "Si", "Si", "Pd", "Pd", "Pd", "Pd", "Pd", "Pd", "Pd", "Pd", "Pd", "Pd", "Pd", "Pd", "Si", "Si", "Si", "Si", "Si", "Si", "Si", "Si", "Si", "Si", "Si", "Si", "Pd", "Pd", "Pd", "Pd", "Pd", "Pd", "Pd", "Pd", "Pd", "Pd", "Pd", "Pd", "Si", "Si", "Si", "Si", "Si", "Si", "Si", "Si", "Si", "Si", "Si", "Si", "Pd", "Pd", "Pd", "Pd", "Pd", "Pd", "Pd", "Pd", "Pd", "Pd", "Pd", "Pd", "Si", "Si", "Si", "Si", "Si", "Si", "Ag", "Ag", "Ag", "Ag", "Ag", "Ag", "Ag", "Ag", "Ag", "Ag", "Ag", "Ag", "Ag", "Ag", "Ag", "Ag", "Ag", "Ag", "Ag", "Ag", "Ag", "Ag", "Ag", "Ag", "Ag", "Ag", "Ag", "Ag", "Ag", "Ag", "Ag", "Ag", "Ag", "Ag", "Ag", "Ag", "Ag", "Ag", "Ag", "Ag", "Ag", "Ag", "Ag", "Ag", "Ag", "Ag", "Ag", "Ag", "Ag", "Ag", "Ag", "Ag", "Ag", "Ag", "Ag", "Ag"], "positions_angstrom": [[-6.519, 6.199, 5.5], [4.635, 6.199, 5.5], [-0.942, 6.199, 5.5], [-1.846, 9.711, 5.5], [-7.422, 9.711, 5.5], [-1.846, 2.688, 5.5], [-5.58, 8.316, 6.296], [-0.004, 1.294, 6.296], [-0.004, 8.316, 6.296], [-2.784, 11.828, 6.297], [2.793, 4.805, 6.297], [-2.784, 4.805, 6.297], [-5.639, 4.104, 6.508], [-5.639, 11.127, 6.508], [-0.062, 4.104, 6.508], [-2.726, 7.616, 6.507], [-8.302, 7.616, 6.507], [2.851, 7.616, 6.507], [-4.585, 13.223, 7.184], [0.992, 6.2, 7.184], [-4.585, 6.2, 7.184], [-3.779, 9.712, 7.184], [1.798, 2.689, 7.184], [-3.779, 2.689, 7.184], [-1.004, 7.652, 8.362], [-6.581, 7.652, 8.362], [4.572, 7.652, 8.362], [-1.784, 11.164, 8.362], [-7.361, 11.164, 8.362], [-1.784, 4.141, 8.362], [-5.557, 9.756, 9.105], [0.02, 2.733, 9.105], [0.02, 9.756, 9.105], [-8.385, 6.244, 9.105], [2.768, 6.244, 9.105], [-2.808, 6.244, 9.105], [-5.598, 5.615, 9.438], [-5.606, 12.645, 9.427], [-0.034, 5.612, 9.458], [-2.768, 9.138, 9.433], [-8.352, 9.139, 9.417], [-2.767, 2.127, 9.416], [-4.556, 7.707, 10.189], [-10.158, 7.722, 10.203], [1.009, 7.717, 10.156], [-3.806, 11.229, 10.214], [1.755, 4.196, 10.258], [-3.798, 4.197, 10.278], [-0.994, 9.254, 11.354], [-6.571, 9.275, 11.344], [-0.978, 2.27, 11.395], [-7.384, 5.739, 11.359], [3.765, 5.748, 11.359], [-1.845, 5.695, 11.406], [-5.527, 11.384, 12.101], [0.054, 4.326, 12.202], [-5.54, 4.334, 12.134], [-2.839, 7.834, 12.109], [-8.41, 7.854, 12.066], [2.73, 7.859, 12.026], [-0.04, 7.131, 12.219], [-5.612, 7.168, 12.28], [-0.042, 0.154, 12.305], [-2.753, 10.654, 12.312], [2.838, 3.657, 12.346], [-2.785, 3.626, 12.432], [-4.626, 9.288, 13.01], [1.03, 2.244, 13.172], [0.878, 9.196, 13.103], [-3.747, 12.81, 13.044], [1.875, 5.86, 13.124], [-3.81, 5.786, 13.161], [-6.216, 6.265, 14.873], [-7.734, 8.777, 14.746], [1.782, 4.196, 14.996], [-0.707, 2.844, 14.876], [-2.11, 5.296, 14.937], [-3.786, 7.806, 14.911], [-5.481, 10.417, 15.011], [-7.035, 12.834, 14.671], [0.211, 6.781, 14.978], [-1.349, 9.269, 14.68], [-2.928, 11.701, 15.068], [-10.192, 7.291, 14.972], [2.609, 8.308, 14.877], [-4.57, 3.869, 14.954], [-6.545, 4.249, 16.975], [-8.162, 6.804, 16.939], [-9.763, 9.269, 16.966], [-1.026, 0.774, 16.93], [-2.596, 3.276, 16.969], [-4.192, 5.822, 16.974], [-5.808, 8.305, 16.923], [-7.399, 10.811, 16.972], [-0.197, 4.778, 16.987], [-1.793, 7.32, 16.938], [-3.372, 9.75, 16.972], [-5.026, 12.346, 16.98], [2.214, 6.289, 16.946], [0.588, 8.813, 16.942], [-6.179, 6.29, 18.992], [-7.772, 8.799, 18.992], [1.788, 4.284, 18.992], [-0.602, 2.779, 18.992], [-2.195, 5.287, 18.992], [-3.789, 7.795, 18.992], [-5.382, 10.304, 18.992], [-6.976, 12.812, 18.992], [0.195, 6.792, 18.992], [-1.399, 9.3, 18.992], [-2.992, 11.808, 18.992], [-10.162, 7.294, 18.992], [2.585, 8.297, 18.992], [-4.586, 3.782, 18.992], [-6.577, 4.284, 21.03], [-8.171, 6.792, 21.03], [-9.764, 9.3, 21.03], [-1.0, 0.773, 21.03], [-2.594, 3.281, 21.03], [-4.187, 5.789, 21.03], [-5.78, 8.297, 21.03], [-7.374, 10.805, 21.03], [-0.204, 4.786, 21.03], [-1.797, 7.294, 21.03], [-3.39, 9.802, 21.03], [-4.984, 12.31, 21.03], [2.186, 6.29, 21.03], [0.593, 8.799, 21.03]]}, "run_times": ["search of a film's placings with PET-MAD (128 atoms): 71 s on 16 vCPUs (AMD EPYC).", "r²SCAN+rVV10 relaxation of a slab, 5 runs (56 to 128 atoms): 74 to 307 s each on 16 vCPUs (AMD EPYC, Intel Xeon)."]}